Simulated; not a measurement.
{"formula": "Ba2SrIn2O6", "space_group": "I4/mmm", "property": "infrared spectrum", "method": {"name": "r²SCAN, from the harmonic vibrations at Γ and the Born charges", "program": "dft", "known_error": "In our tests of r²SCAN on 200 measured infrared and Raman lines of 41 crystals, half of the frequencies were within 1.6% and nine in ten within 7%, soft ones worst, but no intensity was compared with a measurement."}, "notes": ["By symmetry, the optical modes are 4A1g + B1g + 5Eg, seen in Raman spectra alone; 4A2u + 5Eu, seen in infrared spectra alone; and B2u, seen in neither.", "Only a few kinds of bond are examined in naming a mode's motion, so it may also stretch others.", "The lines are at their harmonic, transverse frequencies. Stability away from Γ wasn't calculated. Intensities are areas, averaged over directions and for a mole of the formula as it's written. A relative one has the largest as 100, and is null where symmetry forbids the line. Brackets give the direction of the field that is absorbed. Only the main shares of the kinetic energy are given.", "The remaining notes are on the crystal's structure and ground state.", "The gap of an oxide of Zn, Cd, In or tetravalent Sn in r²SCAN is often half the real one."], "caution": "Some of these results are doubtful; see the notes after them.", "values": {"infrared_active_lines": 9, "strongest_line_cm-1": 245, "its_intensity_km_per_mol": 1872, "total_intensity_km_per_mol": 7107, "highest_polar_longitudinal_frequency_cm-1": 635, "lines": [{"frequency_cm-1": 61, "symmetry": "Eg", "relative_intensity": null, "raman_active": true, "kinetic_energy": "Ba 67%, In 28%"}, {"frequency_cm-1": 84, "symmetry": "Eu (⊥ c)", "relative_intensity": 18, "raman_active": false, "kinetic_energy": "Ba 56%, Sr 23%"}, {"frequency_cm-1": 103, "symmetry": "Eg", "relative_intensity": null, "raman_active": true, "kinetic_energy": "In 42%, O 29%, Ba 29%"}, {"frequency_cm-1": 121, "symmetry": "A2u (∥ c)", "relative_intensity": 21, "raman_active": false, "kinetic_energy": "Ba 54%, In 24%, O 22%"}, {"frequency_cm-1": 128, "symmetry": "A1g", "relative_intensity": null, "raman_active": true, "kinetic_energy": "In 83%"}, {"frequency_cm-1": 134, "symmetry": "Eu (⊥ c)", "relative_intensity": 43, "raman_active": false, "kinetic_energy": "O 47%, Sr 45%"}, {"frequency_cm-1": 139, "symmetry": "A1g", "relative_intensity": null, "raman_active": true, "kinetic_energy": "Ba 94%"}, {"frequency_cm-1": 139, "symmetry": "B2u", "relative_intensity": null, "raman_active": false, "kinetic_energy": "O 100%"}, {"frequency_cm-1": 163, "symmetry": "Eu (⊥ c)", "relative_intensity": 12, "raman_active": false, "kinetic_energy": "O 48%, In 32%, Sr 18%"}, {"frequency_cm-1": 173, "symmetry": "A2u (∥ c)", "relative_intensity": 3, "raman_active": false, "kinetic_energy": "Sr 81%"}, {"frequency_cm-1": 180, "symmetry": "Eg", "relative_intensity": null, "raman_active": true, "kinetic_energy": "O 82%"}, {"frequency_cm-1": 234, "symmetry": "B1g", "relative_intensity": null, "raman_active": true, "kinetic_energy": "O 100%"}, {"frequency_cm-1": 245, "symmetry": "Eu (⊥ c)", "relative_intensity": 100, "raman_active": false, "kinetic_energy": "O 87%"}, {"frequency_cm-1": 256, "symmetry": "Eg", "relative_intensity": null, "raman_active": true, "kinetic_energy": "O 90%"}, {"frequency_cm-1": 270, "symmetry": "A2u (∥ c)", "relative_intensity": 59, "raman_active": false, "kinetic_energy": "O 66%, In 27%"}, {"frequency_cm-1": 379, "symmetry": "A1g", "relative_intensity": null, "raman_active": true, "kinetic_energy": "O 95%"}, {"frequency_cm-1": 546, "symmetry": "A1g", "relative_intensity": null, "raman_active": true, "kinetic_energy": "O 93%", "motion": "stretches In–O"}, {"frequency_cm-1": 553, "symmetry": "A2u (∥ c)", "relative_intensity": 31, "raman_active": false, "kinetic_energy": "O 95%", "motion": "stretches In–O"}, {"frequency_cm-1": 563, "symmetry": "Eg", "relative_intensity": null, "raman_active": true, "kinetic_energy": "O 93%", "motion": "stretches In–O"}, {"frequency_cm-1": 567, "symmetry": "Eu (⊥ c)", "relative_intensity": 94, "raman_active": false, "kinetic_energy": "O 94%", "motion": "stretches In–O"}]}, "structure": {"cell": {"a": 4.164, "c": 21.046}, "sites": [["Ba", "4e", 0, 0, 0.1814], ["Sr", "2a", 0, 0, 0], ["In", "4e", 0, 0, 0.4033], ["O", "4e", 0, 0, 0.3038], ["O", "8g", 0, 0.5, 0.0775]], "relaxed_in": "r²SCAN", "starting_structure": "a calculated one, made by putting other elements into a structure from the Materials Project or the Crystallography Open Database and relaxing it with the learned potential PET-OMat"}, "ground_state": {"method": "r²SCAN", "program": "dft", "energy_above_hull_meV_per_atom": 0, "magnetic_order": "none"}, "notes_on_the_results": {"notes": ["The second strongest line, at 567 cm⁻¹, is 94% as strong as the strongest, so a small error could make them change places.", "The Born charges, as means over directions and each element's atoms, are 2.59 for Ba, 2.51 for Sr, 3.10 for In and −2.32 for O. A line's dipole needn't follow from the mean Born charges, since their principal values run from 2.21 to 3.55 for In and from −2.99 to −1.90 for O."]}, "run_times": {"this_property": ["r²SCAN DFPT Γ-point phonons, permittivity and Born charges with their ground state (11 atoms, 100 k-points, further k-points of its own for the field's response): 29 s on 16 vCPUs (AMD EPYC)."]}}